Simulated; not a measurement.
{"material": "Cu2Sb", "structure_type": "space group P4/nmm", "space_group": "P4/nmm (129)", "method": "Plane-wave PAW DFT, on a perfect, fully ordered crystal. r²SCAN, PBEsol and RPBE each relaxed it at 0 K within its space group, and searched its primitive cell for a lower electronic or magnetic state. Each keeps its own lattice. The main method is r²SCAN, whose lattice and moments any further method takes, with no such search. Spin–orbit coupling is left out unless it's named. The linearised Boltzmann equation was solved with harmonic phonons and their couplings from density-functional perturbation theory. It leaves out thermal expansion, anharmonicity, defects, and scattering by other electrons or by spins. A mean resistivity is that of the mean conductivity. A mean free path is the Fermi surface's ρλ over the resistivity, unless it's weighted by the current.", "lab_check": "This method missed its lab check. At room temperature the main method differed from the measured phonon-limited resistivities of 10 compounds by a factor of 1.6 on average (7 too low). Studies of one compound can differ by 70%. It differed from 16 less certain values, most of which include defects' resistance, by a factor of 1.9 on average (15 too low).", "conventional_cell_by_method": {"r²SCAN": {"a_A": 4.0033, "c_A": 6.0457}, "PBEsol": {"a_A": 3.9593, "c_A": 6.0397}, "RPBE": {"a_A": 4.0793, "c_A": 6.2101}}, "primitive_cell_in_r²SCAN": {"vectors_A": [[4.0033, 0.0, 0.0], [0.0, 4.0033, 0.0], [0.0, 0.0, 6.0457]], "fractional_sites": [["Cu", 0.0, 0.0, 0.0], ["Cu", 0.5, 0.5, 0.0], ["Cu", 0.5, 0.0, 0.2653], ["Cu", 0.0, 0.5, 0.7347], ["Sb", 0.5, 0.0, 0.7023], ["Sb", 0.0, 0.5, 0.2977]]}, "by_method": {"r²SCAN": {"resistivity_uohm_cm": {"295 K": {"along a": 8.69, "along c": 11.0, "mean": 9.34}, "373 K": {"along a": 11.1, "along c": 14.1, "mean": 12.0}, "673 K": {"along a": 20.5, "along c": 26.1, "mean": 22.1}}, "at_295_K": {"mean_free_path_nm": {"along a": 12.3, "along c": 12.9}, "current_weighted_mean_free_path_nm": {"along a": 12.9, "along c": 13.2}}, "on_the_0_K_Fermi_surface": {"electron_phonon_coupling": 0.315, "transport_coupling": {"along a": 0.361, "along c": 0.308}, "log_mean_phonon_meV": 11.4, "squared_plasma_energy_eV2": {"along a": 47.7, "along c": 32.5}}}, "PBEsol": {"resistivity_uohm_cm": {"295 K": {"along a": 8.44, "along c": 10.1, "mean": 8.93}, "373 K": {"along a": 10.8, "along c": 12.9, "mean": 11.4}, "673 K": {"along a": 19.6, "along c": 23.6, "mean": 20.8}}, "at_295_K": {"mean_free_path_nm": {"along a": 12.4, "along c": 12.5}, "current_weighted_mean_free_path_nm": {"along a": 13.0, "along c": 13.1}}, "on_the_0_K_Fermi_surface": {"electron_phonon_coupling": 0.318, "transport_coupling": {"along a": 0.351, "along c": 0.309}, "log_mean_phonon_meV": 11.6, "squared_plasma_energy_eV2": {"along a": 47.4, "along c": 35.1}}}, "RPBE": {"resistivity_uohm_cm": {"295 K": {"along a": 11.6, "along c": 13.3, "mean": 12.1}, "373 K": {"along a": 14.8, "along c": 17.0, "mean": 15.4}, "673 K": {"along a": 26.8, "along c": 31.1, "mean": 28.1}}, "at_295_K": {"mean_free_path_nm": {"along a": 9.56, "along c": 9.57}, "current_weighted_mean_free_path_nm": {"along a": 10.1, "along c": 10.1}}, "on_the_0_K_Fermi_surface": {"electron_phonon_coupling": 0.388, "transport_coupling": {"along a": 0.422, "along c": 0.372}, "log_mean_phonon_meV": 10.1, "squared_plasma_energy_eV2": {"along a": 41.9, "along c": 32.5}}}, "r²SCAN with spin–orbit coupling": {"resistivity_uohm_cm": {"295 K": {"along a": 9.05, "along c": 11.9, "mean": 9.84}, "373 K": {"along a": 11.6, "along c": 15.2, "mean": 12.6}, "673 K": {"along a": 21.3, "along c": 28.1, "mean": 23.2}}, "at_295_K": {"mean_free_path_nm": {"along a": 12.1, "along c": 12.5}, "current_weighted_mean_free_path_nm": {"along a": 12.6, "along c": 12.9}}, "on_the_0_K_Fermi_surface": {"electron_phonon_coupling": 0.312, "transport_coupling": {"along a": 0.358, "along c": 0.308}, "log_mean_phonon_meV": 11.4, "squared_plasma_energy_eV2": {"along a": 45.8, "along c": 30.1}}}}, "mean_resistivity_at_295_K": {"range_across_methods_as_percent_of_their_mean": 32.0, "over_copper's_in_the_same_functional": {"r²SCAN": 5.63, "PBEsol": 5.51, "RPBE": 6.49, "r²SCAN with spin–orbit coupling": 5.93}}, "convergence_in_r²SCAN_at_295_K": {"meshes": {"electrons": [16, 16, 9], "phonons": [4, 4, 3], "scattering": [16, 16, 12]}, "compared_with": {"electrons": [24, 24, 15], "phonons": [6, 6, 5], "scattering": [24, 24, 18]}, "largest_change_of_the_resistivity_along_an_axis_percent": 0.1}, "run_times": ["r²SCAN relaxation of the crystal, with a search for lower electronic states, in the DFT code (6 atoms): 165 s on 32 vCPUs (Intel Xeon).", "PBEsol relaxation of the crystal, with a search for lower electronic states, in the DFT code (6 atoms): 41 s on 32 vCPUs (AMD EPYC).", "RPBE relaxation of the crystal, with a search for lower electronic states, in the DFT code (6 atoms): 61 s on 32 vCPUs (AMD EPYC 9755).", "r²SCAN phonons and phonon-limited resistivity, in the DFT code, 2 runs (6 atoms): 998 to 2,079 s each on 32 vCPUs (AMD EPYC, Intel Xeon).", "PBEsol phonons and phonon-limited resistivity, in the DFT code, 2 runs (6 atoms): 421 to 1,093 s each on 32 vCPUs (AMD EPYC 9755, Intel Xeon).", "RPBE phonons and phonon-limited resistivity, in the DFT code (6 atoms): 425 s on 32 vCPUs (AMD EPYC).", "r²SCAN with spin–orbit coupling phonons and phonon-limited resistivity, in the DFT code (6 atoms): 226 s on one H100.", "RPBE phonons and phonon-limited resistivity, in the DFT code (6 atoms): 58 s on one H100.", "r²SCAN with spin–orbit coupling phonons and phonon-limited resistivity, in the DFT code (6 atoms): 5,157 s on 32 vCPUs (AMD EPYC).", "r²SCAN phonons and phonon-limited resistivity, in the DFT code (6 atoms): 308 s on one H100."]}